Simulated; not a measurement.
{"formula": "PtGe2", "space_group": "P2_1/c", "property": "electric field gradients and quadrupole couplings", "method": {"name": "r²SCAN", "program": "dft", "known_error": "These runs use's own PAW data, which differ from the ground state's."}, "notes": ["The gradients are for atoms at rest. Vzz is the tensor's principal value of largest size. A coupling is the size of eQVzz/h, for the isotope's tabulated quadrupole moment Q (Stone, IAEA, INDC(NDS)-0833, 2021). A site's number counts its element's sites in the structure's order.", "Spin–orbit coupling is left out, which can move the gradients at and beside Pt. In our tests it moved some heavy elements' by next to nothing, and Bi's in Bi₂Se₃ by over half.", "We haven't compared a gradient at Pt with measurement, so the known error doesn't cover it."], "caution": "Some of these results are doubtful; see the notes after them.", "values": {"sites": {"Pt": {"Vzz_1e21_V_per_m2": 9.28, "asymmetry": 0.59, "Vzz_axis": "at 52° to its shortest bond (to Ge)"}, "Ge1": {"Vzz_1e21_V_per_m2": 10.5, "asymmetry": 0.87, "isotope": "73Ge", "quadrupole_coupling_size_MHz": 49.7, "highest_NQR_line_MHz": 7.76}, "Ge2": {"Vzz_1e21_V_per_m2": -3.32, "asymmetry": 0.51, "isotope": "73Ge", "quadrupole_coupling_size_MHz": 15.7, "highest_NQR_line_MHz": 2.56}}}, "structure": {"cell": {"a": 6.279, "b": 6.168, "c": 6.309, "beta": 115.59}, "sites": [["Pt", "4e", 0.2304, 0.0016, 0.2066], ["Ge", "4e", 0.1581, 0.6262, 0.307], ["Ge", "4e", 0.3519, 0.1254, 0.6284]], "relaxed_in": "r²SCAN", "starting_structure": "a calculated one from the Alexandria database"}, "ground_state": {"method": "r²SCAN", "program": "dft", "energy_above_hull_meV_per_atom": 18, "magnetic_order": "none"}, "notes_on_the_results": {"notes": ["At Pt, a coarser mesh of k-points changes the gradient by 9%.", "By Löwdin's projections in the DFT code, Pt's d orbitals hold 8.91 electrons, and dxy + dx²−y² − (dxz + dyz)/2 − dz² is +0.01, with z along the axis of Vzz. These counts move charge from anions to cations, so they compare only between sites with like neighbours, and to about 0.03 electron. A positive imbalance makes Vzz more positive, but uneven p orbitals, which aren't counted, often outweigh it.", "The gradient at Pt is what is left of large parts that cancel.", "At Ge1 and Ge2, a coarser mesh of k-points may change the gradient by up to a quarter, or by 0.04 × 10²¹ V/m² where it is small.", "Where the asymmetry is near 1, Vzz's sign and axis say little."]}, "run_times": {"this_property": ["r²SCAN single point with electric field gradients (12 atoms, 864 k-points): 41 s on 16 vCPUs (Intel Xeon).", "r²SCAN single point with electric field gradients on a coarser k-mesh as a check (12 atoms, 384 k-points): 59 s on 4 vCPUs (Intel Xeon).", "r²SCAN single point (12 atoms, 384 k-points): 25 s on 16 vCPUs (AMD EPYC).", "Together these used 22 vCPU-minutes."]}}